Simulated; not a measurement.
{"formula": "Pb2ZrTiO6", "space_group": "R3m", "property": "point defect", "of": {"defect": "Al on Ti's site"}, "method": {"name": "r²SCAN supercell at one k-point, searched from several starting structures in PBEsol, relaxed in VASP, given its energies by single points in our DFT code, corrected for its size, and set against HSE06's band edges, with VASP's changes of energy in a larger supercell of 130 atoms", "program": "VASP 6.6.1 for the supercells' structures, with our DFT code for their energies, our DFT code for the band edges and the permittivity, and pydefect 0.10.1 for the correction", "known_error": "Twenty-four acceptors' levels were 0.26 eV from measured ones on average, and mostly too deep, and localised holes were up to 0.8 eV too deep; formation energies were 0.5 eV off for Schottky and Frenkel pairs, nearly all in halides, and a like calculation of neutral oxygen vacancies was 0.8 eV off; those tests had no larger supercell, with which 21 acceptors' error fell from 0.22 to 0.16 eV. All those tests but the oxygen vacancies' had VASP's energies for the supercells, and not our DFT code's. The cells weren't relaxed again in our DFT code, which would usually change the energies only slightly."}, "notes": ["Charges from +3 to −1 were calculated, in a supercell of 60 atoms whose images lie 10.0 Å apart. There, at one mean-value k-point, away from Γ, VASP relaxed 24 defect structures with PBEsol, and then, with r²SCAN, the best at each charge that the defect held. A relaxation stops, often at its first step in the second functional, once it is predicted to gain under 4 meV more in the first or 8 meV in the second, and that gain is counted. One that runs out of steps may have up to 50 meV left. The size correction (after Kumagai and Oba) uses a static permittivity of 30 to 171 by axis.", "The remaining notes are on the crystal's structure and ground state.", "In a wide-gap oxide of Ti, V, Nb, Ta, Mo or W, the gap in r²SCAN is typically 0 to 15% below the measured edge of absorption, by our tests."], "caution": "Some of these results are doubtful; see the notes after them.", "values": {"host_band_gap_eV": 3.88, "stable_charges": null, "transition_levels": [{"charges": "+1/0", "above_valence_band_eV": null, "below_conduction_band_eV": null}, {"charges": "0/-1", "above_valence_band_eV": null, "below_conduction_band_eV": null}], "formation_energy_with_fermi_level_at_valence_band_top_eV": {"+1": 1.62, "0": 1.75, "-1": 1.98}, "formation_energy_with_fermi_level_in_mid_gap_eV": 0.04, "growth_for_these_energies": {"favours_the_defect": "most", "chemical_potentials_from_elements_at_0_K_eV": {"Al": -6.62, "Ti": -8.03}, "in_equilibrium_with": ["the phases into which the crystal would decompose, in its place", "O₂ gas at 1000 K and 1 bar", "solid PbO from the Materials Project", "solid ZrO₂ from the Materials Project", "solid Al₂O₃ from the Materials Project"]}, "unpaired_electrons": {"+1": 0, "0": 1, "-1": 0}}, "structure": {"cell": {"a": 5.735, "c": 14.245}, "sites": [["Pb", "3a", 0, 0, 0], ["Pb", "3a", 0, 0, 0.4975], ["Zr", "3a", 0, 0, 0.7296], ["Ti", "3a", 0, 0, 0.2297], ["O", "9b", 0.1667, 0.8333, 0.2936], ["O", "9b", 0.1768, 0.8232, 0.7987]], "relaxed_in": "r²SCAN", "starting_structure": "a calculated one from the Materials Project"}, "ground_state": {"method": "r²SCAN", "program": "our DFT code", "energy_above_hull_meV_per_atom": 31, "magnetic_order": "none"}, "notes_on_the_results": {"notes": ["Aligned by the mean electrostatic potential, HSE06's valence-band top lies 0.43 eV below r²SCAN's, and its conduction-band bottom 0.46 eV above r²SCAN's, whose gap is 2.99 eV with the supercell's settings. These values leave out spin–orbit coupling, which narrows the ground state's gap by 0.04 eV. Unless it is said below, a deep level stays put while those edges move, so its depth changes by that edge's shift.", "The formation energies and levels are from single points in our DFT code with r²SCAN, at the same k-point, on the structures that VASP relaxed: the perfect cell's and the defect's at charges of +3, +2, +1 and −1, and also as the trapped hole distorts it. The elements' energies are our DFT code's too, as the chemical potentials are. The structures, the spins, the orbitals that decide which states count, the changes in the larger supercell and the relaxation that follows a capture are VASP's. So are r²SCAN's own gap and band edges above.", "With r²SCAN, VASP also relaxed the states that are stable or nearly so in a larger supercell, of 130 atoms whose images lie 12.8 Å apart, and corrected them likewise. That changed their energies by +0.08 eV at +1, +0.05 eV at 0 with the hole trapped, +0.03 eV at 0 with the hole trapped in another way and +0.02 eV at −1. The results include those changes, while the structures, the relaxation that follows a capture and any other state's energy are the first cell's. Counting from the valence-band top, the first cell alone gave (+1/0) unsettled at 0.17 eV; (0/−1) at 0.25 eV. Not all of that is settled.", "The level (+1/0) isn't settled, since if the localised hole comes out too deep, it comes out too near the valence band. The crossing (+1/−1) doesn't depend on that, and lies 0.18 eV above the valence-band top. At the level (0/−1) the hole is localised on a single O (one with 1 Al, 2 Pb and 1 Zr neighbours). Its energy is taken from the orbital that it empties, in the distorted cell with that orbital filled, since r²SCAN would spread it out, and moves with the valence-band top from r²SCAN to HSE06.", "At a charge of −1, it has 6 O at 1.92 to 2.00 Å, where Ti had 6 O at 1.89 to 2.09 Å. At a charge of +1, it has 6 O at 1.81 to 1.99 Å, where Ti had 6 O at 1.89 to 2.09 Å, and lies 0.4 Å off the site, and one O atom has moved 1.3 Å off its site. At a charge of 0 the defect has the localised hole. 68% of its orbital is on one O. The O's bond to Al, of 1.93 Å, shortens by 0.02 Å, its bond to Zr, of 2.22 Å, lengthens by 0.15 Å, and its 2 bonds to Pb, of 2.42 to 2.60 Å, lengthen by 0.33 Å. The O moves 0.25 Å relative to those neighbours.", "These energies put the crystal 31 meV per atom above its competing phases of other formulas, so it is taken as level with them, which narrows the chemical potentials' range or fixes them.", "The following capture's numbers are only for information, and aren't settled, since its level isn't. At a charge of 0 the defect can capture an electron from the conduction-band bottom, which frees 3.65 eV. The atoms then move, by 7.2 amu^½ Å in mass-weighted distance, and give 0.98 eV to phonons, so the emission peaks at 2.67 eV. Of that relaxation, 0.31 eV is the correction for the cell's size, mostly for the ions' polarisation beyond it. The motion and its forces are only those within the cell. By the forces that set off that motion, the phonons' mean energy is 43 meV, and so the Huang–Rhys factor is 23. That makes the band 0.48 eV wide at half its height in the cold, and 0.59 eV at 300 K. The two states' parabolas cross 1.8 eV up, which is the classical barrier to capture without light. Any error in HSE06's gap passes into these energies. Stiff modes rule the phonons' mean energy, and far softer ones the atoms' motion, so that Huang–Rhys factor can't be trusted. The electron is taken from its band's edge, though by this method it first traps itself in this crystal, by 0.39 eV, which would lower the zero-phonon line by as much. In our tests in GaN, this method's emission peaks were 0.15 to 0.9 eV too low.", "These further numbers aren't settled. A state at a charge of +3 isn't counted, since this method can't put a further, loosely held hole on the same footing as the trapped first one. If it is counted, then by r²SCAN's own states, at +3, +2, +1 and −1, without the trapped one, (+3/−1) lies 0.38 eV above the valence-band top. With the Fermi level at (+1/0), the uncounted state at a charge of +3 lies 0.91 eV below the two that cross there. With the Fermi level at (0/−1), the uncounted state at a charge of +3 lies 0.60 eV below the two that cross there. That leaves the list of stable charges and the levels (+1/0) and (0/−1) unsettled.", "These numbers aren't settled, and are only for information. The charges that came out stable are +1, 0 and −1. Counted from the valence-band top, the runs put the level (+1/0) at 0.13 eV and the level (0/−1) at 0.23 eV.", "O₂ is taken as no richer than at 1000 K and 1 bar, and all else is at 0 K. With the Fermi level less than 1.90 eV below the conduction-band bottom its energy is below zero, so it would form until it had pushed the Fermi level back.", "The charge 0 is stable by only 0.05 eV, which is within this method's error, so it may not be stable at all. This Al has no valence electron left to give once the defect's charge is −1, so at +1 the further holes are on the host's atoms, some of which may have formed a new bond. Only the nearest neighbours are listed, so longer bonds may be left out. In such a compound of Pb and Ti, HSE06's gap may be too wide as well as too narrow, and the levels' depths err with it. The edges' error also passes into the formation energies of charged states, and of those with a shallow or localised carrier.", "The remaining notes are on the crystal's structure and ground state.", "Another structure of this formula, one from the Materials Project in space group P4mm, lies 10 meV per atom below the crystal."]}, "run_times": {"this_property": ["Our DFT code, r²SCAN single point, 7 runs: from 6 s (10 atoms, 4×4×4 k-mesh) to 30 s (60 atoms, 1 k-point, spin-polarised, charged cell) on 4 vCPUs, summing to 1.9 min.", "Our DFT code, HSE06 single point with band energies (10 atoms, 50 k-points, bands at 3 k-points): 34 s on 16 vCPUs (AMD EPYC).", "Our DFT code, r²SCAN single point with band energies, 2 runs (10 atoms, 5×5×5 k-mesh): 7 s (bands at 4 k-points) and 36 s (bands at 16 k-points) on 4 vCPUs.", "Our DFT code, r²SCAN DFPT Γ-point phonons, permittivity and Born charges with their ground state (10 atoms, 4×4×4 k-mesh, 4×4×4 k-mesh for the density and further k-points of its own for the field's response): 17 s on 16 vCPUs (AMD EPYC).", "Our DFT code, r²SCAN DFPT Γ-point phonons with their ground state (10 atoms, 320 k-points): 36 s on 16 vCPUs (AMD EPYC).", "pydefect, finite-size charge corrections, 38 runs: 1 to 4 s each on 4 vCPUs, summing to 91 s.", "Its runs, timed or not, include those on the perfect crystal, and any on an element, but not those behind its hull of competing phases."]}}